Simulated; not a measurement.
{"fragment": "SiH4", "formula": "SiH4", "covered_by": "Cl*, 11 in the cell, or 9.5 a nm²", "face": "NiSi₂(111)", "about": "Part of a network of reactions for the thermal atomic layer deposition of NiSi2 on itself. The slab was cut from the crystal at rev-vdW-DF2's lattice (a = 5.437 Å), and is 10.9 Å thick, with its lowest 50% of atoms held and Si outermost. In rev-vdW-DF2 it had the lowest surface energy of 18 endings of 9 low-index faces that aren't polar, each in its smallest cell, at chemical potentials midway between those of the film's equilibria with its two neighbouring solids. In rev-vdW-DF2's tests of this slab with Cl, CO and an adatom, a finer k-mesh than the energies' moved an energy of adsorption by up to 0.02 eV (2.5%), a wider cell (where the site was the same) by 0.009 eV (1.1%), and more held layers by 0.01 eV (1.2%), where the percentages are of those energies' mean size.", "method": "Plane-wave PAW DFT in our DFT code. rev-vdW-DF2 made the structures and vibrations, from starts that learned potentials proposed, and r²SCAN+rVV10, optB88-vdW and RPBE are single points on those structures. optB88-vdW is close kin to rev-vdW-DF2, so their agreement shows little. RPBE has no dispersion, so it binds large fragments too weakly, to the slab and to each other. A star marks what is adsorbed. Energies are electronic, with no zero-point energy unless they say so. PET-MAD ran with D3 dispersion. The slab is Ni36Si72, with its lowest 54 atoms held, in a cell of 1.15 nm² by 30 Å, with a dipole correction. Its k-mesh is 2×2 shifted for structures and 3×3 shifted for energies, which are extrapolated from a Gaussian smearing of 0.2 eV. Each energy had a search for lower electronic states. rev-vdW-DF2's also tested for a magnet, and the other methods have spin only where it found one. In a bond or a structure the slab's atoms are marked (s) and the layer's (l), and z is from the slab's highest atom under the layer alone. Atoms count as bonded within 1.22 times the sum of their covalent radii plus 0.1 Å, and hollows of different stacking aren't told apart. Wavenumbers are with the slab held still, so by the reduced mass the stretch of a bond to one of its atoms is too low, by up to about half where that atom is much the lighter. The layer is held still too, so the stretch of a heavy atom's bond to one of its light atoms can be several times too low. The layer's copies are spectators, and whatever the equation names is added to them. Every structure has that same count, which stay whole on the slab but are arranged anew, and its energy is taken against the layer alone, as its own search arranged it, which needn't be the lowest way. What is added can squeeze the spectators into the rest of a small cell, which can cost more than on a wide face at this coverage. Only a metal atom that is added, bare or in a complex, may bond to spectators, and not if one of its ligands is their like. Any other bond to one counts as another species, and so as another step. Whether such a layer would form, or last at a process's temperature, isn't tested here.", "the_layer_alone_in_rev-vdW-DF2": {"copies_by_their_bonds": {"Cl to 1 Si": 9, "Cl to 1 Ni and 1 Si": 2}, "it_rebuilds_the_face": "It moves atoms of the slab by up to about 1.1 Å."}, "known_errors": ["Against 9 binding energies of H, O and small molecules on Ru, Rh and Ir, derived from measurements, the mean absolute error was 0.33 eV (29% of the mean size) in rev-vdW-DF2, 0.49 (43%) in r²SCAN+rVV10, 0.33 (29%) in optB88-vdW and 0.29 (25%) in RPBE. In rev-vdW-DF2, all of them were too strong. RPBE's error is mostly that of NH₃ and two alkanes, which it binds too weakly or not at all. In rev-vdW-DF2, 7 differences between them of over 0.2 eV (0.61 on average) were 25% off, and 100% had the right sign. So rev-vdW-DF2 missed our pass mark (0.2 eV and 25%, with differences under 50% off and 85% right in sign). Trends between faces are barely tested. No measured case had a halogen, a precursor or a large ligand, or was on Mo or a compound.", "That check is of clean faces. Among spectators only two values were checked, water's binding among O on Ru and CO's barrier to burning among O on Rh (with 0.44 of a layer, against the measured 0.5), and the mean absolute error was 0.18 eV (20% of the mean size) in rev-vdW-DF2, 0.33 (37%) in r²SCAN+rVV10, 0.18 (21%) in optB88-vdW and 0.27 (30%) in RPBE. These are too few for a pass.", "A lower arrangement may exist. A fragment that is no step's reactant has seldom had such a start.", "Of 161 random states and tops on covered faces, a search twice as long from another seed found one lower by over 0.1 eV for 29 (18%), by 1.12 eV at most, and only a higher one for 25. It found one for 1 of the 2 that had none.", "In 14 random cases with no spin in the narrower cells, VASP's r²SCAN+rVV10 gave the saddles' heights over their two ends within 0.008 eV of this program's on average (1.0% of their mean size), and 0.04 eV at worst."], "search": "The learned potential PET-MAD relaxed 112 starts, and then 64 changes to the lowest. The starts brought the free molecule down onto the layer or into a hole in it, or took its poses from the clean face, so a lower form may lie behind a barrier. Some were set aside, as a spectator rose out of contact with the slab (1 start). Another learned potential relaxed the lowest again. DFT relaxed 4 of the proposed structures.", "reaction": "SiH4(g) → SiH4*", "its_energy_eV": {"covered": {"rev-vdW-DF2": -0.18, "r²SCAN+rVV10": -0.18, "optB88-vdW": -0.26, "RPBE": 0.09, "range": "0.35 eV, 197% of their mean size (0.08 eV without RPBE)", "signs": "differ, but only by RPBE's"}, "clean": {"rev-vdW-DF2": -0.21, "r²SCAN+rVV10": -0.2, "optB88-vdW": -0.26, "RPBE": 0.09}}, "rise_from_the_clean_face_eV": {"rev-vdW-DF2": 0.02, "r²SCAN+rVV10": 0.03, "optB88-vdW": 0.0, "RPBE": 0.0, "range": "0.03 eV, of values near zero (0.03 eV without RPBE)", "signs": "too near zero to tell"}, "in_rev-vdW-DF2": {"bonded": "it lies clear of the slab", "bonded_on_the_clean_face": "no bond to the slab", "bonds_to_the_slab_Å": "none, and the nearest contact is 4.59 Å", "own_bonds_Å": {"Si1–H2": 1.49, "Si1–H3": 1.49, "Si1–H4": 1.49, "Si1–H5": 1.49}, "bader_charge_e": 0.01, "bader_charges_e": {"Si1": 2.62, "H2": -0.65, "H3": -0.65, "H4": -0.65, "H5": -0.66}, "work_function_eV": {"the_layer_alone": 5.68, "with_it": 5.68}, "wavenumbers_cm-1": "26 38 49 60 92 100 878 880 883 946 946 2169 2178 2183 2184", "to_the_nearest_spectators_Å": ["H4–Cl(l) 3.14", "H2–Cl(l) 3.17", "H2–Cl(l) 3.30"], "structure_Å": "Si1 0.00 0.00 4.54; H2 1.27 -0.15 3.78; H3 -0.71 -1.31 4.59; H4 -0.86 1.01 3.87; H5 0.30 0.45 5.93; Cl(l) -2.57 1.99 1.43; Cl(l) 2.74 -1.61 1.37; Cl(l) 3.55 1.43 2.00"}, "notes_on_the_results": {"doubts": ["SiH4*, with the layer, moves an atom of the slab by about 1.06 Å, so it doesn't simply lie on the face as that was cut."]}, "run_times": ["a search for a fragment's layers with the learned potential PET-MAD (126 atoms): 3,204 s on 16 vCPUs (AMD EPYC).", "anneals by molecular dynamics, and relaxations with a learned potential, and not DFT (119 atoms): 71 s on one shared H100.", "relaxations with a learned potential, and not DFT, 2 runs (119 to 124 atoms): 1 to 2 s each on one shared H100.", "rev-vdW-DF2 relaxation of a slab in our DFT code, 8 runs (119 to 124 atoms): 93 to 191 s each on 16 vCPUs (AMD EPYC).", "rev-vdW-DF2 single point on a slab in our DFT code, with a search for lower electronic states, 4 runs (119 to 124 atoms): 76 to 540 s each on 16 vCPUs (AMD EPYC, Intel Xeon).", "a search for a fragment's poses with the learned potential PET-MAD (113 atoms): 165 s on 16 vCPUs (AMD EPYC).", "a search for a fragment's poses among spectators with the learned potential PET-MAD (124 atoms): 596 s on 16 vCPUs (AMD EPYC).", "r²SCAN+rVV10 single point on a slab in our DFT code, with a search for lower electronic states, 2 runs (119 to 124 atoms): 207 to 258 s each on 16 vCPUs (AMD EPYC).", "optB88-vdW single point on a slab in our DFT code, with a search for lower electronic states, 2 runs (119 to 124 atoms): 74 to 110 s each on 16 vCPUs (AMD EPYC, Intel Xeon).", "RPBE single point on a slab in our DFT code, with a search for lower electronic states, 2 runs (119 to 124 atoms): 58 to 76 s each on 16 vCPUs (AMD EPYC, Intel Xeon).", "rev-vdW-DF2 force constants of an adsorbate by finite differences in our DFT code (124 atoms): 456 s on 16 vCPUs (AMD EPYC)."]}